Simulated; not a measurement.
{"formula": "Ra3SiO5", "space_group": "I4/mcm", "property": "electric field gradients and quadrupole couplings", "method": {"name": "r²SCAN", "program": "our DFT code", "known_error": "In our tests on 74 crystals, 83 quadrupole couplings of various elements lay typically 10% from the measured ones, and within 25% four times in five, though small ones can be far off."}, "notes": ["The gradients are for atoms at rest. Vzz is the tensor's principal value of largest size. A coupling is the size of eQVzz/h, for the isotope's tabulated quadrupole moment Q (Stone, IAEA, INDC(NDS)-0833, 2021). A site's number counts its element's sites in the structure's order.", "We haven't compared a gradient at Ra1 and Ra2 with measurement, so the known error doesn't cover it.", "The values leave out spin–orbit coupling.", "The remaining notes are on the crystal's structure and ground state.", "Nearly all the compounds of Ra from which the hull is built are copies of like elements' compounds, so a missing competing phase is likelier than usual.", "The gap in r²SCAN is typically 20 to 30% too narrow, by our tests.", "With spin–orbit coupling a gap in r²SCAN is usually too narrow, so it needn't be nearer the real one than the gap without."], "caution": "The crystal's structure or ground state is in some doubt; see the notes after the results.", "structure": {"cell": {"a": 7.53, "c": 11.493}, "sites": [["Ra", "4a", 0, 0, 0.25], ["Ra", "8h", 0.1834, 0.6834, 0], ["Si", "4b", 0, 0.5, 0.25], ["O", "4c", 0, 0, 0], ["O", "16l", 0.1241, 0.6241, 0.3353]], "relaxed_in": "r²SCAN", "starting_structure": "a guess, made by putting other elements into another crystal's structure, with its cell estimated from like compounds, by learned potentials and a fit to DFT's volumes"}, "values": {"sites": {"Ra1": {"Vzz_1e21_V_per_m2": -19.6, "asymmetry": 0.0}, "Ra2": {"Vzz_1e21_V_per_m2": -26.9, "asymmetry": 0.37}, "Si": {"Vzz_1e21_V_per_m2": -0.7, "asymmetry": 0.0}, "O1": {"Vzz_1e21_V_per_m2": 1.33, "asymmetry": 0.0, "Vzz_axis": "along c (towards a neighbouring Ra)", "isotope": "17O", "quadrupole_coupling_size_MHz": 0.825, "highest_NQR_line_MHz": 0.248}, "O2": {"Vzz_1e21_V_per_m2": 3.34, "asymmetry": 0.39, "Vzz_axis": "towards a neighbouring Si", "isotope": "17O", "quadrupole_coupling_size_MHz": 2.07, "highest_NQR_line_MHz": 0.603}}}, "ground_state": {"method": "r²SCAN", "program": "our DFT code", "energy_above_hull_meV_per_atom": 0, "magnetic_order": "none"}, "notes_on_the_results": {"notes": ["By Löwdin's projections, O1's p orbital along the axis of Vzz holds 1.66 electrons, and the two across it 1.68 each on average; O2's p orbital along the axis of Vzz holds 1.63 electrons, and the two across it 1.73 each on average. These counts move charge from anions to cations, so they compare only between sites with like neighbours, and to about 0.03 electron. In our tests an imbalance of under 0.2 electron followed the gradient poorly.", "The remaining notes are on the crystal's structure and ground state.", "Only estimates put some other structures of this formula higher, so one may still be lower. They rest on stored DFT results in VASP's r²SCAN, shifted by a fit to the scale of our DFT code's r²SCAN. Only the shift depends on structures that a learned potential relaxed."]}, "run_times": {"this_property": ["Our DFT code, r²SCAN single point with electric field gradients (18 atoms, 5×5×5 k-mesh): 14 s on 4 vCPUs (Intel Xeon).", "Our DFT code, r²SCAN single point (18 atoms, 5×5×5 k-mesh): 22 s on 4 vCPUs (Intel Xeon).", "Together these used 2.4 vCPU-minutes."]}}